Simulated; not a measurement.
{"series": "Guests making the same hops into vacancies of amorphous Ti₄₂Si₈N₅₀, in which only the guest changes", "guest": "Ge", "host": "amorphous Ti₄₂Si₈N₅₀", "what": "One Ge atom on a site of Ti, hopping into a vacancy of that site's element beside it. A real glass needn't diffuse by vacancies, which can close up, above all when it's warm.", "method": "Plane-wave PAW DFT in our DFT code, in neutral cells at the host's own lattice, with a Gaussian smearing of 0.1 eV and no vibrational terms. r²SCAN relaxed the atoms to about 0.025 eV/Å, and ran climbing-image elastic bands to 0.06, at the one k-point (¼, ¼, ¼) and without the program's default test that a top has only one unstable direction. Its energies are single points with a search for lower electronic states, on a shifted 2×2×2 mesh, with a smooth cutoff centred on 510 eV, and are extrapolated to no smearing. PBEsol and RPBE have the same structures, scaled to the host's volume in that functional, with no relaxation or search of their own, so a very low barrier can come out negative. They start from r²SCAN's state, or for a foreign guest from V to Ni afresh, with a moment on it.", "search": "The learned potential PET-MAD-S 1.6 tried 24 random vacancies, each with up to three of its nearest like atoms. 20 stayed open at both ends of a hop with a barrier, and each took its easiest such hop. r²SCAN ran 12 of them for the host's own atom, and these are among those that it confirmed. So they aren't a fair sample of all its sites, and probably favour that atom over a guest. A guest starts from that atom's band. The potential also relaxed three bowed paths for it, and r²SCAN ran the lowest that went another way, if that was about as low. Other neighbours' hops, and the vacancy's way back round the guest, weren't tried.", "definitions": "The substitution energy is that of exchanging a host atom for the guest, with both elements as reservoirs. It and the binding count from any lower state to which the host relaxed once its atom was put back (host_settled_by_eV). A vacancy's formation energy is against its own element too. The binding is positive where the guest makes the vacancy cheaper to form. The barrier is the path's top over its start. The activation over the host's own atom is the guest's barrier, less that atom's on the same hop and less the binding. An element's reference is its crystal, relaxed in each functional: diamond-type Ge; hexagonal close-packed Ti. A rate is (kT/h) exp(−barrier/kT), with that prefactor assumed, for a guest that is already at the start. It ignores the hop back, and so is no rate of diffusion. Neighbours lie within 0.45 Å of the sum of the two covalent radii. Charges and volumes are Bader's, and are null where the program warned of unstable basins at or beside the guest, and for Be, whose charges proved erratic. Moments are Hirshfeld's, and in a host that is otherwise no magnet a small one on the cell alone may be an artefact. atoms_near lists those within 3.6 Å of the guest, by their x, y and z from it in Å. band is at the one k-point, and gives each image's distance of the guest from its start in Å, and its energy in eV. Of the other bands, an unfinished one was usually stopped as too high, so its top is no saddle, and one to no well ends under 0.05 eV below its top. band's_warnings are the program's own codes. estimated_change_at_a_relaxed_volume_eV comes from the pressures and the bulk modulus, and isn't included in any value.", "lab_check": "This sort of host hasn't been checked. In metallic glasses, changes between guests in the main method's mean activation over the host's own atom missed those in measured activation energies of diffusion by 105% of their size.", "known_errors": "Sites differ, and one guest's barriers in one host scatter by a median 60% of their mean. A missed path leaves a barrier too high. Twice as many bowed paths from another seed moved 48 barriers by a mean of 0.000 eV (0.0% of their mean size). Going from the one k-point to the mesh moved 1309 barriers of voids and vacancies by a mean of 0.05 eV (5% of their mean size), and a 3×3×3 mesh then moved 16 voids' barriers by a mean of 0.02 eV (1% of their mean size). VASP's r²SCAN, on the same structures, differed from 23 barriers by a mean of 0.005 eV (0.5% of their mean size). The test of a top's order left 13 voids' barriers unchanged, 12 of them in metallic glasses. Three more, in trial cells of nitrides, gave no comparison, as the repeat found a lower start. No larger cell was tried.", "the_host": {"cells": "3 periodic cells with no surface, chosen from four or five for a low energy and no strong Bragg peak, though so small a cell can be partly ordered or demixed. Learned potentials quenched them from the melt (NEP89, under 1 GPa, at about 100 and 400 K/ps; PET-MAD-S 1.6 at about 200 K/ps), with springs to keep hot anions from pairing. The learned PET-MAD-S 1.6 annealed each briefly and kept whichever of 560 or more local disturbances, swaps of unlike atoms among them, lowered it, and r²SCAN relaxed it to about zero stress. Such a glass can still settle further, and a deposited film can be more porous, less pure or crystalline.", "atoms_in_a_cell": {"N": 60, "Si": 10, "Ti": 50}, "in_r²SCAN_without_spin": {"density_g_cm3": 4.37, "one_cell's_rough_bulk_modulus_GPa": 180, "states_at_the_Fermi_level_per_eV_and_atom": 0.34, "mean_Bader_charges_e": {"N": -1.82, "Si": 1.97, "Ti": 1.79}}}, "over_the_hops": {"on_Ti_sites": {"substitution_energy_eV": {"count": 4, "mean": {"r²SCAN": 3.97, "PBEsol": 3.74, "RPBE": 3.68}, "r²SCAN's_range": [2.64, 4.65], "r²SCAN's_standard_error": 0.46, "methods'_agreement_beyond_0.05_eV": {"on_each_member's_sign": {"agree": 4, "disagree": 0}, "on_each_pair's_order": {"agree": 5, "disagree": 0, "too_close_to_tell": 1}}}, "activation_over_the_host's_own_atom_eV": {"count": 3, "mean": {"PBEsol": -0.93, "RPBE": -0.76}, "r²SCAN's_range": [0.79], "r²SCAN's_standard_error": 0.78, "methods'_agreement_beyond_0.05_eV": {"on_each_member's_sign": {"agree": 3, "disagree": 0}, "on_each_pair's_order": {"agree": 3, "disagree": 0}}}}}, "hops": [{"hop": 1, "cell": 1, "between_sites_of": "Ti", "activation_over_the_host's_own_atom_eV": {"PBEsol": -1.78, "RPBE": -1.69}, "barrier_of_the_host's_own_atom_eV": {"r²SCAN": 1.4, "PBEsol": 1.41, "RPBE": 1.25}, "vacancy's_formation_energy_with_no_guest_eV": {"r²SCAN": 3.11, "PBEsol": 3.57, "RPBE": 2.77}, "in_r²SCAN": {"with_no_vacancy": {"distance_from_the_site_Å": 0.2, "neighbours": {"N": {"count": 4, "shortest_Å": 1.85, "mean_Å": 1.9}, "Ti": {"count": 5, "shortest_Å": 2.73, "mean_Å": 2.97}}, "charge_e": 1.95, "volume_Å³": 8.6, "moment_μB": 0.0}, "at_the_start": {"neighbours": {"N": {"count": 4, "shortest_Å": 1.84, "mean_Å": 1.89}, "Ti": {"count": 6, "shortest_Å": 2.98, "mean_Å": 3.07}}, "charge_e": 2.0, "volume_Å³": 8.7, "moment_μB": 0.0, "cell's_moment_μB": 0.5}, "at_the_top": {"neighbours": {"N": {"count": 2, "shortest_Å": 1.87, "mean_Å": 1.88}, "Ti": {"count": 2, "shortest_Å": 2.54, "mean_Å": 2.83}}, "charge_e": 1.18, "volume_Å³": 13.9, "moment_μB": 0.0, "cell's_moment_μB": 0.5, "atoms_near": "N 1.72 -0.50 -0.55; N -1.34 -1.32 -0.29; N 0.52 2.26 0.79; Ti -1.10 0.54 2.23; N -0.80 0.74 -2.50; N -0.33 -1.33 2.56; Ti 1.40 -2.21 -1.70; N -2.32 1.88 1.10; Si -1.03 3.01 0.82; Ti -3.06 -0.82 -0.96; Ti 3.30 0.01 0.57; Ti 2.55 0.65 -2.08; Si 1.67 3.00 -0.22; N 2.48 -0.37 2.39; Ti -2.12 -2.10 1.81; Ti -1.32 -3.07 -1.06; N 1.77 2.42 -1.84"}, "moving_most_across_the_top": "the guest", "at_the_end": {"neighbours": {"N": {"count": 3, "shortest_Å": 1.94, "mean_Å": 1.99}, "Si": {"count": 1, "shortest_Å": 2.75, "mean_Å": 2.75}, "Ti": {"count": 7, "shortest_Å": 2.74, "mean_Å": 2.9}}, "charge_e": 0.9, "volume_Å³": 13.0, "moment_μB": 0.0, "cell's_moment_μB": 0.4}, "jump_Å": 2.32, "neighbours_left_behind": 5, "other_atoms_that_moved_over_1_Å": [], "band": [[0.0, 0.0], [0.0, 0.04], [0.2, 0.23], [0.7, 0.37], [1.5, 0.31], [2.1, -0.22], [2.3, -0.28]], "band's_warnings": ["neb_electronic_states", "neb_end_point"], "moved_with_spin": false, "rise_in_the_cell's_pressure_from_start_to_top_GPa": 0.88, "estimated_change_at_a_relaxed_volume_eV": {"barrier": 0.01}}}, {"hop": 2, "cell": 1, "between_sites_of": "Ti", "doubts": ["Some of these results are doubtful; see the notes after them."], "substitution_energy_eV": {"r²SCAN": 4.06, "PBEsol": 3.95, "RPBE": 3.92}, "barrier_of_the_host's_own_atom_eV": {"r²SCAN": 1.17, "PBEsol": 1.16, "RPBE": 1.02}, "in_r²SCAN": {"with_no_vacancy": {"distance_from_the_site_Å": 0.3, "neighbours": {"N": {"count": 4, "shortest_Å": 1.78, "mean_Å": 1.84}, "Ti": {"count": 6, "shortest_Å": 2.59, "mean_Å": 2.88}}, "charge_e": 2.01, "volume_Å³": 7.8, "moment_μB": 0.0}, "at_the_start": {"neighbours": {"N": {"count": 4, "shortest_Å": 1.77, "mean_Å": 1.83}, "Ti": {"count": 5, "shortest_Å": 2.62, "mean_Å": 2.94}}, "charge_e": 2.05, "volume_Å³": 8.3, "moment_μB": 0.0, "cell's_moment_μB": 0.3, "atoms_near": "N -0.08 0.90 -1.52; N -1.28 0.85 0.98; N -0.05 -1.83 -0.04; N 1.62 0.46 0.89; Ti 1.58 -1.50 1.46; Ti -1.05 2.53 -0.65; Si 2.93 0.34 -0.29; Ti -1.65 -2.22 -1.10; N -0.03 -1.52 2.59; Ti -1.65 -0.43 2.59; Ti -1.78 0.35 -2.59; N 0.57 3.09 0.58; Ti -0.55 2.38 2.14; N -0.99 -1.53 -2.91; N -2.76 1.64 -1.30; Ti -3.27 1.27 0.61; Ti 0.71 1.55 -3.13"}, "at_the_top": {"neighbours": {"N": {"count": 4, "shortest_Å": 1.78, "mean_Å": 1.93}, "Ti": {"count": 5, "shortest_Å": 2.54, "mean_Å": 2.92}}, "charge_e": 1.76, "volume_Å³": 9.5, "moment_μB": 0.0, "cell's_moment_μB": 0.3}, "moving_most_across_the_top": "N, 2.3 Å from the guest", "at_the_end": {"neighbours": {"N": {"count": 3, "shortest_Å": 1.87, "mean_Å": 1.93}, "Si": {"count": 1, "shortest_Å": 2.47, "mean_Å": 2.47}, "Ti": {"count": 4, "shortest_Å": 2.62, "mean_Å": 2.93}}, "charge_e": 1.07, "volume_Å³": 12.8, "moment_μB": 0.0, "cell's_moment_μB": 0.6}, "jump_Å": 1.58, "neighbours_left_behind": 5, "other_atoms_that_moved_over_1_Å": [], "band": [[0.0, 0.0], [0.1, 0.33], [0.1, -0.53], [0.1, -0.97], [0.1, -0.79], [0.5, -0.39], [1.1, -0.44], [1.3, -0.46], [1.4, -0.45], [1.6, -0.56]], "band's_warnings": ["neb_end_point"], "moved_with_spin": false, "rise_in_the_cell's_pressure_from_start_to_top_GPa": -0.3, "estimated_change_at_a_relaxed_volume_eV": {"barrier": 0.0}}, "notes_on_the_results": {"doubts": ["The motion across the top is chiefly that of other atoms, so the barrier of the hopping atom's own step may differ.", "Between its ends the band dips 0.4 eV below both, so the barrier isn't that of leaving the lowest state on the way."]}}, {"hop": 3, "cell": 2, "between_sites_of": "Ti", "no_binding": "The guest's places with and without the vacancy are 1.6 Å apart, so the difference between two sites might count as binding.", "doubts": ["At the start, the guest lies over 1 Å from its place in the hop of the host's own atom."], "substitution_energy_eV": {"r²SCAN": 4.65, "PBEsol": 4.35, "RPBE": 4.23}, "barrier_of_the_host's_own_atom_eV": {"r²SCAN": 0.87, "PBEsol": 0.89, "RPBE": 0.82}, "vacancy's_formation_energy_with_no_guest_eV": {"r²SCAN": 3.94, "PBEsol": 4.28, "RPBE": 3.41}, "in_r²SCAN": {"with_no_vacancy": {"distance_from_the_site_Å": 0.2, "neighbours": {"N": {"count": 3, "shortest_Å": 1.95, "mean_Å": 1.99}, "Ti": {"count": 7, "shortest_Å": 2.73, "mean_Å": 3.01}}, "charge_e": 1.15, "volume_Å³": 13.7, "moment_μB": 0.0, "cell's_moment_μB": 0.8}, "at_the_start": {"neighbours": {"N": {"count": 3, "shortest_Å": 1.85, "mean_Å": 2.01}, "Ti": {"count": 5, "shortest_Å": 2.86, "mean_Å": 3.02}}, "charge_e": 1.12, "volume_Å³": 15.5, "moment_μB": 0.0}, "at_the_top": {"neighbours": {"N": {"count": 4, "shortest_Å": 1.88, "mean_Å": 2.02}, "Ti": {"count": 5, "shortest_Å": 2.85, "mean_Å": 3.07}}, "charge_e": 1.54, "volume_Å³": 13.1, "moment_μB": 0.0}, "moving_most_across_the_top": "N, 2.2 Å from the guest", "at_the_end": {"neighbours": {"N": {"count": 4, "shortest_Å": 1.81, "mean_Å": 1.9}, "Ti": {"count": 4, "shortest_Å": 2.96, "mean_Å": 3.05}}, "charge_e": 2.06, "volume_Å³": 8.7, "moment_μB": 0.0, "cell's_moment_μB": 0.4}, "jump_Å": 1.25, "neighbours_left_behind": 3, "other_atoms_that_moved_over_1_Å": ["N 1.6"], "band": [[0.0, 0.0], [0.1, 0.16], [0.2, 0.48], [0.3, 0.09], [0.3, 0.09], [0.5, 0.42], [0.9, 0.06], [1.2, -0.31], [1.2, -0.32]], "moved_with_spin": false, "rise_in_the_cell's_pressure_from_start_to_top_GPa": 0.41, "estimated_change_at_a_relaxed_volume_eV": {"barrier": 0.01}}}, {"hop": 4, "cell": 3, "between_sites_of": "Ti", "doubts": ["Some of these results are doubtful; see the notes after them."], "substitution_energy_eV": {"r²SCAN": 2.64, "PBEsol": 2.41, "RPBE": 2.28}, "activation_over_the_host's_own_atom_eV": {"r²SCAN": 0.79, "PBEsol": 0.69, "RPBE": 0.8}, "barrier_of_the_host's_own_atom_eV": {"r²SCAN": 0.74, "PBEsol": 0.69, "RPBE": 0.67}, "vacancy's_formation_energy_with_no_guest_eV": {"r²SCAN": 3.92, "PBEsol": 4.15, "RPBE": 3.42}, "in_r²SCAN": {"with_no_vacancy": {"distance_from_the_site_Å": 0.8, "neighbours": {"N": {"count": 2, "shortest_Å": 1.93, "mean_Å": 1.96}, "Ti": {"count": 2, "shortest_Å": 2.92, "mean_Å": 3.02}}, "charge_e": 0.63, "volume_Å³": 18.4, "moment_μB": 0.0}, "at_the_start": {"neighbours": {"N": {"count": 2, "shortest_Å": 1.87, "mean_Å": 1.9}, "Ti": {"count": 1, "shortest_Å": 3.02, "mean_Å": 3.02}}, "charge_e": 0.89, "volume_Å³": 17.7, "moment_μB": 0.0, "cell's_moment_μB": 0.6}, "at_the_top": {"neighbours": {"N": {"count": 3, "shortest_Å": 1.78, "mean_Å": 1.83}, "Ti": {"count": 2, "shortest_Å": 2.82, "mean_Å": 2.88}}, "charge_e": 1.7, "volume_Å³": 13.7, "moment_μB": 0.0, "atoms_near": "N 0.98 -1.19 -0.90; N -0.04 1.13 1.43; N -1.79 -0.48 0.34; Si -2.33 -0.92 -1.21; Ti -2.14 1.29 1.31; N -1.56 -0.10 -2.47; Ti -0.11 2.92 0.28; N 1.76 2.32 -0.43; N -0.47 -1.68 2.59; Si 0.77 -2.62 -1.88; Ti 3.05 -1.30 -0.74; Ti -2.31 -1.95 1.80; N -2.25 2.76 -0.08"}, "moving_most_across_the_top": "the guest", "at_the_end": {"neighbours": {"N": {"count": 4, "shortest_Å": 1.83, "mean_Å": 1.87}, "Ti": {"count": 2, "shortest_Å": 2.91, "mean_Å": 2.93}}, "charge_e": 2.04, "volume_Å³": 10.2, "moment_μB": 0.0}, "jump_Å": 2.93, "neighbours_left_behind": 2, "other_atoms_that_moved_over_1_Å": [], "band": [[0.0, 0.0], [0.2, 0.05], [0.6, 0.31], [0.8, 0.54], [1.1, 0.69], [1.4, 0.94], [1.7, 1.03], [2.0, 1.3], [2.4, 0.76], [2.8, -0.21], [2.9, -0.45]], "other_bands'_tops_eV": ["1.30"], "moved_with_spin": false, "rise_in_the_cell's_pressure_from_start_to_top_GPa": -0.43, "estimated_change_at_a_relaxed_volume_eV": {"barrier": 0.03}}, "notes_on_the_results": {"doubts": ["For the host's own atom: The motion across the top is chiefly that of other atoms, so the barrier of the hopping atom's own step may differ."]}}], "run_times": ["r²SCAN relaxations and elastic bands in our DFT code, for a hop into a vacancy, 4 runs (119 atoms): 31 to 42 s each on one H200.", "searches for lower electronic states, and single points in r²SCAN, PBEsol and RPBE, in our DFT code, 6 runs (119 to 120 atoms): 40 to 140 s each on one H200.", "a search for paths on the learned potential PET-MAD-S 1.6, 4 runs (119 atoms): 646 to 899 s each on 4 vCPUs (AMD EPYC).", "r²SCAN relaxations and elastic bands in our DFT code, for a hop into a vacancy, 4 runs (119 atoms): 32 to 66 s each on one H100.", "searches for lower electronic states, and single points in r²SCAN, PBEsol and RPBE, in our DFT code, 9 runs (119 to 120 atoms): 31 to 154 s each on one H100.", "r²SCAN relaxations in our DFT code, of a guest on the host's site, 4 runs (120 atoms): 113 to 236 s each on 8 vCPUs (AMD EPYC, Intel Xeon).", "r²SCAN relaxation of an element's crystal in our DFT code, 2 runs (2 atoms): 7 to 12 s each on 8 vCPUs (AMD EPYC).", "PBEsol relaxation of an element's crystal in our DFT code, 2 runs (2 atoms): 6 to 8 s each on 8 vCPUs (AMD EPYC).", "RPBE relaxation of an element's crystal in our DFT code, 2 runs (2 atoms): 7 to 8 s each on 8 vCPUs (AMD EPYC)."]}